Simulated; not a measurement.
{"formula": "Ta3Nb3Ir2", "space_group": "R32", "property": "relaxed structure and formation energy", "method": {"name": "r²SCAN", "program": "our DFT code", "known_error": "On alloys and other crystals with few anions or none in our tests, it missed measured formation enthalpies by 0.05 eV per atom and volumes by 1.5% on average. Its competing phases and elements may have used any of our builds. Put on one zero, their energies agreed within 0.13 meV per atom in nine of ten, but about one magnetic run in fifty ended in another state."}, "notes": ["A learned potential took the relaxation's first steps, and DFT finished it. No distortion of lower symmetry was looked for, except any that an order of spins or orbitals brings, so the crystal may be unstable against one.", "The values with spin–orbit coupling rest on a further run, with no atom moved. All the others leave it out. In our tests on six compounds, our DFT code and VASP differed by 0.01 eV per atom on average in the coupling's effect on the formation energy.", "The hull is built from a list of measured and predicted phases of these elements, in the same method. Most of those were relaxed by a learned potential and then loosely by DFT, which in a few left the potential's cell as it was.", "In our tests the cohesive energies of 22 transition metals missed by 0.4 eV per atom on average, and a compound carries its elements' errors in proportion.", "The states at the Fermi level are averaged over about 0.1 eV.", "The formation energy is relative to bcc Ta, bcc Nb and fcc Ir.", "Our list of phases has no other structure of this formula, so none was compared."], "structure": {"cell": {"a": 7.277, "c": 8.912}, "sites": [["Ta", "9d", 0.7503, 0, 0], ["Nb", "9e", 0.2503, 0, 0.5], ["Ir", "6c", 0, 0, 0.2482]], "relaxed_in": "r²SCAN", "before_relaxation": {"source": "a calculated one from the Open Quantum Materials Database", "space_group": "R32", "cell": {"a": 7.312, "c": 8.957}, "sites": [["Ta", "9d", 0.7505, 0, 0], ["Nb", "9e", 0.2505, 0, 0.5], ["Ir", "6c", 0, 0, 0.2481]]}}, "values": {"formation_energy_eV_per_atom": -0.515, "energy_above_hull_meV_per_atom": 1, "cohesive_energy_eV_per_atom": 7.69, "band_gap_eV": 0.0, "states_at_fermi_level_per_eV_per_atom": 0.4, "unenhanced_sommerfeld_coefficient_mJ_per_K2_per_mol_of_atoms": 0.94, "density_g_per_cm3": 14.7, "volume_Å3_per_atom": 17.03, "magnetic_order": "none", "formation_energy_with_spin_orbit_eV_per_atom": -0.535, "band_gap_with_spin_orbit_eV": 0.0, "states_at_fermi_level_with_spin_orbit_per_eV_per_atom": 0.41, "dimensions_of_bonding": 3, "is_polar": false, "nearest_neighbours_Å": {"Ta–Nb": 2.57, "Ta–Ir": 2.86}, "neighbours": {"Ta": "6 Nb (2 at 2.57 and 4 at 3.15 Å), 4 Ir (2 at 2.86 and 2 at 2.88 Å) and 4 Ta at 3.15 Å", "Nb": "6 Ta (2 at 2.57 and 4 at 3.15 Å), 4 Ir (2 at 2.87 and 2 at 2.89 Å) and 4 Nb at 3.15 Å", "Ir": "6 Ta (3 at 2.86 and 3 at 2.88 Å) and 6 Nb (3 at 2.87 and 3 at 2.89 Å) [icosahedron]"}, "lowest_mixture_of_other_formulas": [{"formula": "Ta2NbIr", "space_group": "Ama2", "share_of_atoms": 0.5, "formation_energy_eV_per_atom": -0.525, "structure_is_from": "OQMD"}, {"formula": "TaNb2Ir", "space_group": "Ama2", "share_of_atoms": 0.5, "formation_energy_eV_per_atom": -0.507, "structure_is_from": "OQMD"}], "energy_above_that_mixture_meV_per_atom": 1}, "notes_on_the_results": {"notes": ["The relaxed crystal is itself among the listed phases, one from OQMD.", "No lower state came from starting with parallel spins."]}, "run_times": {"relaxation_and_ground_state": ["The learned potential PET-MAD, first guess at the structure, which DFT may not use (8 atoms): 16 s on 4 vCPUs (AMD EPYC).", "Our DFT code, r²SCAN single point, 5 runs (8 atoms): from 7 s (256 k-points, light settings) to 19 s (256 k-points, spin-polarised, light settings) on 4 vCPUs (AMD EPYC), summing to 72 s.", "Our DFT code, r²SCAN relaxation (8 atoms, 250 k-points, 4 steps): 18 s on 4 vCPUs (AMD EPYC).", "Our DFT code, r²SCAN single point with band energies (8 atoms, 500 k-points, bands at 182 k-points): 13 s on 16 vCPUs (AMD EPYC).", "Our DFT code, r²SCAN single point with density of states (8 atoms, 128 k-points, 1,024-point k-mesh for the density of states): 16 s on 4 vCPUs (AMD EPYC).", "Our DFT code, r²SCAN+SOC single point with density of states (8 atoms, 128 k-points, 1,024-point k-mesh for the density of states): 25 s on 16 vCPUs (AMD EPYC).", "Together these used 18 vCPU-minutes."]}}